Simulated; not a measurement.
{"formula": "Ta4AlC3", "space_group": "P6_3/mmc", "property": "relaxed structure and ground state", "method": {"name": "PBE+D3", "program": "dft", "in_general": "The crystal is relaxed with density functional theory in a plane-wave PAW code, using PBE+D3, with spin. That is PBE, a GGA functional, with the D3(BJ) correction for dispersion forces. DFT starts from a learned potential's guess (PET-MAD or PET-OMat) where that lies near the starting structure, and from the starting structure too where the guess goes far. A few collinear magnetic orders are tried wherever a moment survives, and the relaxation keeps the starting symmetry unless such an order lowers it. All this is at 0 K, for perfectly ordered crystals, without zero-point energy, spin–orbit coupling or a Hubbard U.", "caveats": ["Two forms have this group. This is β, with some Ta in trigonal prisms of C, and α is calculated apart."]}, "structure": {"cell": {"a": 3.078, "c": 24.473}, "sites": [["Ta", "4f", "1/3", "2/3", 0.0548], ["Ta", "4f", "1/3", "2/3", 0.6597], ["Al", "2c", "1/3", "2/3", 0.25], ["C", "2a", 0, 0, 0], ["C", "4e", 0, 0, 0.1104]], "relaxed_in": "PBE+D3", "starting_structure": "a calculated one from the Materials Project", "before_relaxation": {"space_group": "P6_3/mmc", "cell": {"a": 3.108, "c": 24.682}, "sites": [["Ta", "4f", "1/3", "2/3", 0.0546], ["Ta", "4f", "1/3", "2/3", 0.6592], ["Al", "2c", "1/3", "2/3", 0.25], ["C", "2a", 0, 0, 0], ["C", "4e", 0, 0, 0.1103]]}}, "values": {"volume_Å3_per_atom": 12.55, "density_g_per_cm3": 13.02, "formation_energy_eV_per_atom": -0.55, "band_gap_eV": 0.0, "magnetic_order": "none"}, "notes_on_the_results": {"notes": ["Relaxed Ta₄AlC₃: space group P6_3/mmc, 16 atoms in the primitive cell, 12.55 Å³ per atom, 13.02 g/cm³", "Neighbours: Ta1 has 6 C (3 at 2.23 and 3 at 2.24 Å) and 12 Ta (6 at 3.08, 3 at 3.12 and 3 at 3.22 Å) [TaC₆ trigonal prism]. Ta2 has 3 C at 2.15 Å, 3 Al at 2.83 Å and 9 Ta (6 at 3.08 and 3 at 3.12 Å). Al has 6 Ta at 2.83 Å and 6 Al at 3.08 Å [anticuboctahedron]. C1 has 6 Ta at 2.23 Å. C2 has 6 Ta (3 at 2.15 and 3 at 2.24 Å).", "Formation energy: −0.550 eV per atom, from bcc Ta (space group Im-3m), fcc Al (space group Fm-3m) and graphite (space group P6_3/mmc).", "Magnetism: no moments. No lower state came from starting with parallel spins.", "Band gap (PBE+D3): none, so it is a metal. Its electrons could fill whole bands, but these overlap the next by at least 1.61 eV. The density of states at the Fermi level, averaged over about 0.1 eV, is 0.26 per eV per atom."]}, "run_times": {"this_calculation": ["The learned potential PET-MAD, first guess at the structure, which DFT may not use (16 atoms): 8 s on 4 vCPUs (AMD EPYC).", "PBE+D3 single point, 5 runs (16 atoms): from 5 s (288 k-points, light settings) to 20 s (288 k-points, spin-polarised, light settings) on 4 vCPUs (AMD EPYC), summing to 49 s.", "PBE+D3 relaxation, 2 runs (16 atoms): 13 s (512 k-points, 6 steps) and 15 s (288 k-points, 7 steps) on 16 vCPUs (AMD EPYC).", "PBE+D3 single point with band energies (16 atoms, 338 k-points, bands at 116 k-points): 7 s on 16 vCPUs (AMD EPYC).", "s-dftd3, D3 dispersion energies at several volumes (16 atoms): 1 s on 4 vCPUs (AMD EPYC).", "Together these used 13 vCPU-minutes."]}}